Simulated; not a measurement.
{"film": "amorphous InGaZnO₄", "defect": "one added H", "method": "Plane-wave PAW DFT in VASP 6.6.1, with the potentials In_d, Ga_d_GW, Zn, O and H, at 450 eV, in a periodic amorphous cell of about 72 metal atoms, made self-consistent at the one k-point (¼, ¼, ¼). Each run begins with a rough one in PBEsol, which in a charged cell gives a BRMIX warning, as it starts from neutral atoms. Every run is a single point at a structure that r²SCAN relaxed in our DFT code, in a cell that a learned potential had quenched. A defect's structure is a minimum from a search about one site. It needn't be the lowest there, nor its charge the stable one. The cell has one defect for about 100 O, and a uniform background cancels any charge. Its O are matched to the perfect film's by the least movement, which also names any vacant site, and a distance from the defect is from the nearest of that site and its H. The O K edge is the absorption of X-rays by one O's 1s electron, in the dipole approximation, as the mean of three polarisations. The cell is made self-consistent, without spin, with a whole 1s electron or half of one taken from that O and from the cell, in the meta-GGA r²SCAN or LAK. With that density held, the empty levels are found at four special k-points. A line's energy is its level, plus the cost in total energy of the whole hole in the same functional, plus one constant for each method, which puts crystalline ZnO's highest peak at 537.6 eV, the median of seven published spectra, which span 1.1 eV. Lines are Gaussians, 1 eV wide at half height, and there are no vibrations or excitations of a second electron. Everything is for 528 to 548 eV. The edge is where the cross-section first reaches 0.25 Mb, the mean energy is weighted by it, and a peak is a maximum that stands out by 3% of the highest. An initial-state shift is the depth of r²SCAN's 1s level with no hole, less the mean in the perfect cell. For that, the levels of the half of the atoms that lie furthest from the defect are aligned with the perfect cell's. The O is the hydroxyl's, or at a vacancy the one within 4 Å whose level the vacancy changes most, up or down. It's compared with the O at the same site of the perfect film. A film's spectrum would be the mean over all its O. The initial-state shifts aren't corrected for the charged defect's periodic images or background. In, Ga and Zn count as bonded to O within 2.65, 2.35 and 2.5 Å, and to H within 2.45, 2.2 and 2.25, and H to O within 1.3.", "film's_making": "The film is modelled by 8 cubic, periodic and stoichiometric cells of 168 atoms, with no surface and no hydrogen of their own. A learned potential cooled each from a melt, at 10 K/ps from 1,900 to 700 K, at no pressure. r²SCAN relaxed the cells to zero pressure, though a cube keeps a shear stress of about 1 GPa, and aged them: it put a vacancy (neutral, and +2) or a proton at each O, or a hydride beside each metal atom, relaxed, undid that and relaxed again, and kept any form that was over 0.04 eV lower with no O–O or metal–metal bond. A wider search can still find lower ones. A sputtered or ALD film isn't made so, and its structure may differ.", "known_errors": "At three sites in r²SCAN with a whole hole, a 3×3×3 mesh in place of the four k-points changed the cross-section by 1% on average, and moved the edge and peaks by at most 0.1 eV, though a faint peak can come or go. No larger cell was tried, and no second code has repeated a spectrum.", "lab_check": "Six measured peaks of crystalline β-Ga₂O₃, In₂O₃ and Mg(OH)₂ were compared with our nearest ones. On the scale that we had fixed beforehand, from the highest peaks of ZnO and MgO, r²SCAN's with a whole hole were 1.0 eV off on average, or 30% of the peaks' spacing, which misses our bar of 15%. That matched different peaks of MgO, so after seeing the spectra we set the scale here on ZnO alone. On it the miss is 0.5 eV (15%) with a whole hole in either functional, which is no fresh test. Half a hole does as well on the oxides, but gives no separate first peak in the hydroxide. The heights weren't checked, and we found no measured spectrum of a film like these or of a defect.", "series": "O K edges: added H atoms in amorphous InGaZnO₄", "cell": {"name": "cell 4, site 122", "atoms_with_no_defect": "In24 Ga24 Zn24 O96", "side_Å": 12.96, "film's_density_g/cm³": 5.84}, "charge": "+1", "hydrogen_is": "a hydroxyl", "atoms_within_4_Å_of_the_defect_or_described_below,_by_their_numbers_in_this_cell,_xyz_in_Å": "H 168: 0.00 0.00 0.00; O 89: -0.24 0.74 0.58; Zn 69: 1.41 1.78 -0.06; Zn 54: -0.33 -0.53 2.23; O 84: -1.13 -1.96 0.79; O 96: 1.28 0.85 -1.90; O 133: 2.20 -1.22 -0.18; Zn 61: 0.71 -2.44 0.08; In 2: -2.16 1.36 -0.50; O 134: -0.27 -2.07 -1.80; O 91: -1.38 0.66 -2.35; Ga 25: 0.12 -0.45 -2.85; Ga 45: -2.05 -2.09 -1.04; O 122: 1.12 -1.74 2.41; O 76: 2.56 1.21 1.46; O 131: -3.10 -0.64 -0.39; Ga 47: 2.85 -0.11 -1.47; In 0: 2.98 -1.11 1.78; O 87: -3.06 1.34 1.47; In 16: -3.32 -0.69 1.75; Ga 24: 1.70 2.04 2.84; O 99: 0.56 0.90 3.74; Zn 66: 0.74 2.59 -2.85; O 104: 1.35 3.67 -0.40; O 156: -2.02 3.37 -0.21; O 149: -1.94 -0.49 3.44", "about_this_form": ["A wider search in r²SCAN has since found a lower form at this site and charge."], "O": "atom 89", "is": "a hydroxyl's O", "neighbours_(and_how_many_O_each_metal_has)": "Zn at 2.05 Å (4 O), Zn at 2.09 Å (5 O), In at 2.28 Å (6 O); H at 0.971 Å", "from_the_defect_Å": 0.97, "in_the_perfect_film": "Zn at 1.89 Å (4 O), Zn at 1.91 Å (4 O), In at 2.11 Å (6 O)", "moved_from_there_Å": 0.36, "initial-state_shift_in_r²SCAN_eV": 1.31, "of_which_the_change_from_the_perfect_film_eV": 1.88, "absorption_in_the_perfect_film": {"cross-section_in_Mb_at_every_0.5_eV_from_528_eV": {"r²SCAN, whole hole": "0.00 0.00 0.00 0.00 0.01 0.03 0.10 0.24 0.39 0.48 0.59 0.77 0.90 0.92 0.92 0.96 1.01 0.87 0.73 0.70 0.60 0.54 0.57 0.56 0.53 0.53 0.50 0.41 0.35 0.32 0.28 0.28 0.32 0.31 0.28 0.28 0.29 0.31 0.33 0.34 0.32", "r²SCAN, half a hole": "0.00 0.00 0.00 0.01 0.03 0.08 0.17 0.28 0.35 0.42 0.55 0.68 0.79 0.86 0.96 1.14 1.13 1.01 1.01 0.92 0.76 0.74 0.71 0.68 0.71 0.76 0.68 0.55 0.45 0.37 0.34 0.36 0.38 0.34 0.33 0.32 0.33 0.35 0.37 0.35 0.33", "LAK, whole hole": "0.00 0.00 0.00 0.00 0.01 0.03 0.11 0.25 0.38 0.46 0.59 0.80 0.94 0.94 0.91 0.94 0.96 0.82 0.69 0.66 0.58 0.52 0.54 0.53 0.51 0.51 0.49 0.40 0.34 0.31 0.27 0.26 0.30 0.30 0.27 0.27 0.28 0.31 0.32 0.33 0.31"}, "peaks_in_eV_(and_Mb)": {"r²SCAN, whole hole": "535.9 (1.01), 539.1 (0.57), 544.2 (0.32)", "r²SCAN, half a hole": "535.7 (1.17), 540.4 (0.76), 543.8 (0.38), 547.0 (0.37)", "LAK, whole hole": "534.2 (0.95), 535.8 (0.97), 544.2 (0.31)"}, "edge_eV": {"r²SCAN, whole hole": 531.54, "r²SCAN, half a hole": 531.36, "LAK, whole hole": 531.5}, "mean_energy_eV": {"r²SCAN, whole hole": 538.2, "r²SCAN, half a hole": 538.41, "LAK, whole hole": 538.13}}, "absorption_with_the_defect": {"cross-section_in_Mb_at_every_0.5_eV_from_528_eV": {"r²SCAN, whole hole": "0.00 0.00 0.00 0.00 0.00 0.00 0.00 0.00 0.00 0.02 0.07 0.18 0.41 0.74 1.15 1.55 1.69 1.61 1.24 0.83 0.71 0.72 0.65 0.60 0.63 0.60 0.55 0.54 0.47 0.42 0.45 0.49 0.49 0.49 0.45 0.38 0.35 0.32 0.29 0.28 0.28", "r²SCAN, half a hole": "0.00 0.00 0.00 0.00 0.00 0.00 0.00 0.00 0.01 0.02 0.07 0.16 0.27 0.38 0.54 0.81 1.14 1.50 1.73 1.48 1.14 0.97 0.86 0.87 0.85 0.78 0.76 0.69 0.59 0.57 0.59 0.57 0.58 0.58 0.54 0.52 0.49 0.41 0.36 0.35 0.34", "LAK, whole hole": "0.00 0.00 0.00 0.00 0.00 0.00 0.00 0.00 0.00 0.02 0.07 0.17 0.40 0.75 1.17 1.55 1.70 1.64 1.25 0.81 0.64 0.67 0.65 0.58 0.60 0.60 0.54 0.53 0.48 0.41 0.41 0.45 0.46 0.46 0.45 0.39 0.34 0.32 0.29 0.28 0.28"}, "peaks_in_eV_(and_Mb)": {"r²SCAN, whole hole": "536.1 (1.69), 543.6 (0.49)", "r²SCAN, half a hole": "537.0 (1.73)", "LAK, whole hole": "536.1 (1.70), 543.8 (0.46)"}, "edge_eV": {"r²SCAN, whole hole": 533.69, "r²SCAN, half a hole": 533.89, "LAK, whole hole": 533.71}, "mean_energy_eV": {"r²SCAN, whole hole": 539.08, "r²SCAN, half a hole": 539.8, "LAK, whole hole": 539.04}}, "change_from_the_perfect_film_eV": {"edge": {"r²SCAN, whole hole": 2.16, "r²SCAN, half a hole": 2.53, "LAK, whole hole": 2.21}, "mean energy": {"r²SCAN, whole hole": 0.88, "r²SCAN, half a hole": 1.39, "LAK, whole hole": 0.91}}, "run_times": ["r²SCAN ground state, with core levels and field gradients, in VASP, 2 runs (168 to 169 atoms): 683 to 1,881 s each on 16 vCPUs (Intel Xeon).", "r²SCAN single point with a core hole, and its absorption at that density, in VASP, 2 runs (168 to 169 atoms): 1,986 to 2,691 s each on 16 vCPUs (AMD EPYC, Intel Xeon).", "r²SCAN single point with half a core hole, and its absorption at that density, in VASP, 2 runs (168 to 169 atoms): 1,391 to 3,301 s each on 16 vCPUs (AMD EPYC, Intel Xeon).", "LAK single point with a core hole, and its absorption at that density, in VASP, 2 runs (168 to 169 atoms): 1,556 to 3,134 s each on 16 vCPUs (AMD EPYC, Intel Xeon).", "LAK ground state, with core levels and field gradients, in VASP, 2 runs (168 to 169 atoms): 671 to 911 s each on 16 vCPUs (AMD EPYC)."]}